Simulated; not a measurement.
{"formula": "HfZnGe", "space_group": "P4/nmm", "property": "Bader charges", "method": {"name": "r²SCAN, with Bader's analysis of the density", "program": "our DFT code", "known_error": "In our tests on over 100 crystals, our DFT code's and VASP's mean charges of an element differed by 0.01 e in the median, and by about 0.3 e at most, in perchlorates, where our DFT code's match a calculation with all the electrons."}, "notes": ["A Bader charge is not an oxidation state: in a salt it's usually smaller, and in an alloy it also counts how the atoms share the space.", "Our own script averages the atoms' charges, and gives any maximum of the density on a bond between two like atoms of a non-metal or metalloid to those atoms.", "Electrons between the atoms, as in an electride, count as an atom's unless the density has a maximum there.", "The values leave out spin–orbit coupling."], "caution": "The crystal's structure or ground state is in some doubt; see the notes after the results.", "values": {"mean_charges_e": {"Hf": 1.36, "Zn": 0.01, "Ge": -1.37}, "mean_basin_volumes_Å3": {"Hf": 15.4, "Zn": 13.9, "Ge": 21.1}}, "structure": {"origin_choice": 2, "cell": {"a": 3.782, "c": 7.046}, "sites": [["Hf", "2c", 0.25, 0.25, 0.3511], ["Zn", "2a", 0.75, 0.25, 0], ["Ge", "2c", 0.25, 0.25, 0.7355]], "relaxed_in": "r²SCAN", "starting_structure": "a calculated one from the Alexandria database"}, "ground_state": {"method": "r²SCAN", "program": "our DFT code", "energy_above_hull_meV_per_atom": 53, "magnetic_order": "none"}, "notes_on_the_results": {"notes": ["The remaining notes are on the crystal's structure and ground state.", "The crystal's relaxation began in space group P2_1/m with 6 atoms in the primitive cell, and ended within 0.03 Å of the higher symmetry of space group P4/nmm.", "Another structure of this formula, one built by analogy with a form of HfCuGe, in space group I4/mmm, lies 53 meV per atom below the crystal."]}, "run_times": {"this_property": ["Our DFT code, r²SCAN single point with Bader charges (6 atoms, 810 k-points): 35 s on 4 vCPUs (Intel Xeon)."]}}